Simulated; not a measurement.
{"formula": "RbSrCrCl6", "space_group": "P-31c", "property": "orbital make-up of the electronic states", "method": {"name": "r²SCAN+U+rVV10 (U = 1 eV on Cr), with Löwdin's projections of the states", "program": "our DFT code", "known_error": "In our tests on eleven compounds of Cr to Ni, VASP's U, which acts on other orbitals than our DFT code's, gave the d states 1 to 9 points more of the valence edge, in one made the lowest empty state another band's, and moved the d states' centre up by up to 0.4 eV and the anion's p down by up to 0.6 in the five where those were compared, while another choice of orbitals often changes a share by 10 to 60% of itself."}, "notes": ["Our DFT code projects the states on free atoms' orbitals, made orthogonal by Löwdin's method, and our own script averages over energy, so counts and shares are approximate.", "A shell's centre is the mean energy of the middle 80% of its filled states, over all its element's atoms, and its marks are the means around their 10% and 90% points. Its count includes its share of the bonds, so a formally empty shell has one too.", "Energies are from the valence-band top, and states are counted down to −17 eV. A shell may have gaps between its marks, so its centre is a mean and needn't be a level. Weight in a distant band can pull a mark far out, and the centre too.", "The U lowers the filled states of the shell that it acts on and raises the empty ones, so these figures depend on its size.", "The shares of the highest filled and the lowest empty state are means over any states that are degenerate with them. Those within 0.3 eV can differ, since a flatter band nearby can outweigh that state.", "The rest of the states lies in shells that aren't named, such as most elements' outer s, or in no orbital, as between the atoms. Most metals' empty p shells aren't projected on, so their neighbours' counts and shares take in part of that weight.", "The empty d shell of Sr is projected on for the shares, and not for the counts.", "The d shell of Sr is wide enough to take in part of the neighbours' states, so its weight in the filled states can be too high.", "These states are calculated without spin–orbit coupling, which would split Rb 4p.", "The remaining notes are on the crystal's structure and ground state.", "In our tests on five chlorides and bromides, the gap in r²SCAN with a U was up to 1.5 eV too narrow.", "r²SCAN+U+rVV10 can choose the wrong magnetic order, or give one to a crystal that really has none."], "caution": "The crystal's structure or ground state is in some doubt; see the notes after the results.", "values": {"filled_shells": {"Rb 4p": {"electrons_per_atom": 6.0, "centre_eV": -8.4, "lower_mark_eV": -8.4, "upper_mark_eV": -8.4}, "Cr 3d": {"electrons_per_atom": 4.4, "centre_eV": -1.75, "lower_mark_eV": -3.9, "upper_mark_eV": -0.1}, "Cl 3p": {"electrons_per_atom": 5.6, "centre_eV": -1.34, "lower_mark_eV": -2.7, "upper_mark_eV": -0.3}}, "shares_within_0.3_eV_of_the_valence_band_top_percent": {"Cl 3p": 72, "Cr 3d": 25, "Sr 4d": 1, "the rest": 2}, "shares_within_0.3_eV_of_the_conduction_band_bottom_percent": {"Cr 3d": 61, "Cl 3p": 32, "Sr 4d": 1, "the rest": 7}, "shares_of_the_highest_filled_state_percent": {"Cl 3p": 62, "Cr 3d": 36, "the rest": 1}, "shares_of_the_lowest_empty_state_percent": {"Cr 3d": 62, "Cl 3p": 30, "Sr 4d": 1, "the rest": 7}, "other_spins_edge_below_the_valence_band_top_eV": 0.2, "other_spins_edge_above_the_conduction_band_bottom_eV": 1.33, "top_and_bottom_have_opposite_spins": false}, "structure": {"cell": {"a": 7.003, "c": 13.007}, "sites": [["Rb", "2b", 0, 0, 0], ["Sr", "2c", "1/3", "2/3", 0.25], ["Cr", "2d", "2/3", "1/3", 0.25], ["Cl", "12i", 0.0547, 0.398, 0.643]], "relaxed_in": "r²SCAN+U+rVV10 (U = 1 eV on Cr)", "starting_structure": "a calculated one from the Alexandria database"}, "ground_state": {"method": "r²SCAN+U+rVV10", "program": "our DFT code", "energy_above_hull_meV_per_atom": 76, "magnetic_order": "ferromagnetic", "kind_of_order_is_decided_in_this_method": false}, "notes_on_the_results": {"notes": ["The highest energy at which Rb 4p holds most of the states is −8.37 eV, and the next band begins 4.85 eV above that.", "The remaining notes are on the crystal's structure and ground state.", "The magnetic order is undecided, since the lowest states are too close to rank with confidence. The spins lie 7.0 Å or more apart and hardly couple, so they would be paramagnetic at all but the lowest temperatures.", "The gap depends on the order: in r²SCAN+U+rVV10 and on the same k-points, another state, with opposed spins and no net moment, has a gap that is 0.05 eV wider."]}, "run_times": {"this_property": ["Our DFT code, r²SCAN+U+rVV10 single point with density of states, 2 runs (18 atoms, 48 k-points, 405-point k-mesh for the density of states, spin-polarised): 68 s each on 16 vCPUs (Intel Xeon).", "Of these, the runs added for the analysis of the shells (methods run: r²SCAN+U+rVV10) used 18 vCPU-minutes.", "Of these, the runs added for the analysis of the band edges (methods run: r²SCAN+U+rVV10) used 18 vCPU-minutes.", "A calculation may also rest on runs that weren't added for it."]}}